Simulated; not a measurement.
{"formula": "Mn2Fe", "space_group": "Cm", "property": "altermagnetism and spin splitting", "method": {"name": "r²SCAN", "program": "dft", "known_error": "Its classing of a given order agreed with a second analysis for all 137 antiferromagnets in our tests, so it is as sure as the calculated order and structure."}, "notes": ["These values belong to the calculated collinear order, which may well not be the real one, and another order would have others.", "The remaining notes are on the crystal's structure and ground state.", "r²SCAN puts the magnetic metals Cr, Fe and Co too low in energy beside many of their compounds, so one that has been made can seem unstable, most of all where that element is among its competing phases.", "r²SCAN can give a metal moments that are too large, or that the real one lacks, and can choose the wrong order.", "r²SCAN's large moments on Mn made several metals' volumes over 5% too large in our tests."], "caution": "The crystal's structure or ground state is in some doubt; see the notes after the results.", "values": {"is_altermagnet": false, "largest_spin_moment_within_a_sphere_μB": 3.41}, "structure": {"cell": {"a": 8.969, "b": 3.197, "c": 5.713, "beta": 108.33}, "sites": [["Mn", "2a", 0, 0, 0], ["Mn", "2a", 0.0034, 0, 0.5067], ["Mn", "2a", 0.3364, 0, 0.6762], ["Mn", "2a", 0.6724, 0, 0.3535], ["Fe", "2a", 0.3251, 0, 0.1591], ["Fe", "2a", 0.6728, 0, 0.8613]], "relaxed_in": "r²SCAN", "starting_structure": "a calculated one from the Alexandria database"}, "ground_state": {"method": "r²SCAN", "program": "dft", "energy_above_hull_meV_per_atom": 51, "magnetic_order": "antiferromagnetic"}, "notes_on_the_results": {"notes": ["In the calculated order, spins are parallel out to 2.42 Å, and opposed in all of the Mn3–Mn4 pairs at 2.53 Å and in all of the Mn1–Mn3 pairs at 2.53 Å. An element's sites are numbered as they come in the structure. The real crystal's pattern can be another.", "It isn't an altermagnet, since a translation takes one spin's atoms to the other's, which makes the two spins' bands the same at every k-point. None of the orders that were searched is one.", "The remaining notes are on the crystal's structure and ground state.", "The crystal's relaxation moved far from the starting structure."]}}